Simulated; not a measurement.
{"formula": "MgCu2", "space_group": "Fd-3m", "property": "the elastic constants, and the bulk, shear and Young's moduli", "method": {"name": "small strains, starting from the crystal as relaxed in r²SCAN", "program": "VASP 6.6.1", "run_in": "r²SCAN", "as_run": ["The strained cells have a Gaussian smearing of 0.1 eV, on a k-mesh whose supercell is about 100 Å across.", "VASP strained the relaxed crystal, in r²SCAN."], "in_general": "The cell is strained slightly along each independent direction, its atoms are relaxed, and the elastic constants are read from the stresses, in the ground state's own method and magnetic order. The moduli are Hill's means for a dense polycrystal at 0 K. They say how a perfect crystal gives at first, and nothing of when it yields or breaks. Our DFT code, VASP or ABINIT gives the forces and stresses, and our own scripts fit the constants to them. Outside our DFT code they also relax the atoms, and they correct VASP's stress for its cutoff."}, "notes": ["VASP strained the relaxed crystal, in r²SCAN."], "structure": {"origin_choice": 2, "cell": {"a": 6.961}, "sites": [["Mg", "8a", 0.125, 0.125, 0.125], ["Cu", "16d", 0.5, 0.5, 0.5]], "relaxed_in": "r²SCAN", "starting_structure": "a measured one from the Crystallography Open Database"}, "values": {"bulk_modulus_in_GPa": 102, "shear_modulus_in_GPa": 41, "Young's_modulus_in_GPa": 108}, "notes_on_the_results": {"notes": ["Elastic constants in GPa (atoms relaxed under strains of about 2%): C₁₁ = 145, C₁₂ = 81.3, C₄₄ = 48.2.", "A polycrystal, by Hill's mean: bulk modulus 102 GPa, shear modulus 40.7 GPa, Young's modulus 108 GPa, Poisson's ratio 0.32.", "The strained cells have a Gaussian smearing of 0.1 eV, on a k-mesh whose supercell is about 100 Å across. A Gaussian smearing of 0.1 eV, as here, can hide a softness that comes from flat bands at the Fermi level, and this calculation tests neither that width nor its k-mesh."]}, "run_times": {"this_calculation": ["The learned potential PET-OMat, finite-difference Hessian to precondition DFT's relaxation, 2 runs (6 atoms): 6 s each on 4 vCPUs (AMD EPYC).", "VASP, r²SCAN relaxation in a fixed cell for the elastic constants, 2 runs (6 atoms, 21×21×21 k-mesh, 2 steps): 13 to 14 min each on 32 vCPUs.", "Together these used 15 vCPU-hours."]}}